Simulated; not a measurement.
{"formula": "LiHgAs", "space_group": "Fddd", "property": "spin–orbit splittings at the band edges", "method": {"name": "r²SCAN with spin–orbit coupling", "program": "dft", "known_error": "In our tests on 11 semiconductors with no atom heavier than tellurium, r²SCAN's split-off energies were typically 5% under the measured ones (in Carrier and Wei, arXiv:cond-mat/0403409), while its gaps are usually too narrow, and its spin splittings have had only one test against measurement (Sakano et al., arXiv:1205.3005)."}, "notes": ["The bands, and so the gap, were made self-consistent with spin–orbit coupling, with no atom moved.", "The crystal has an inversion, which with time reversal keeps every level twofold, so no band's spins are split.", "Coordinates of k are in the reciprocal axes of the conventional cell."], "caution": "The crystal's structure or ground state is in some doubt; see the notes after the results.", "values": {"r²SCAN_gap_without_the_coupling_eV": 0.42, "r²SCAN_gap_with_the_coupling_eV": 0.38, "valence_top_at": "near k = (0, 0.92, 0)", "conduction_bottom_at": "Γ", "valence_spin_splitting_meV": 0, "valence_spin_splitting_coefficient_α_eV_Å": 0, "conduction_spin_splitting_meV": 0, "conduction_spin_splitting_coefficient_α_eV_Å": 0}, "structure": {"origin_choice": 2, "cell": {"a": 9.237, "b": 9.971, "c": 12.373}, "sites": [["Li", "16g", 0.125, 0.125, 0.4863], ["Hg", "16c", 0, 0, 0], ["As", "16f", 0.125, 0.4101, 0.125]], "relaxed_in": "r²SCAN", "starting_structure": "a calculated one, made by putting other elements into a structure from the Materials Project or the Crystallography Open Database and relaxing it with the learned potential PET-OMat"}, "ground_state": {"method": "r²SCAN", "program": "dft", "energy_above_hull_meV_per_atom": 0, "magnetic_order": "none"}, "notes_on_the_results": {"notes": ["Without the coupling, neither edge is a threefold level that lies clear of the other bands, so no split-off energy is given.", "The remaining notes are on the crystal's structure and ground state.", "In r²SCAN, a gap as narrow as this crystal's is often half the real one, or less."]}, "run_times": {"this_property": ["r²SCAN+SOC single point with band energies (12 atoms, 4×4×4 k-mesh, with a search for the band edges over many further k-points): 22 s on 16 vCPUs (Intel Xeon)."]}}